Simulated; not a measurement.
{"formula": "PuPb2", "space_group": "I4_1/amd", "property": "a calculation that gave no result", "of": {"calculation": "the Boltzmann equation for a magnet"}, "method": {"name": "An attempt at harmonic phonons and their coupling to each spin's electrons by linear response in PBEsol, without spin–orbit coupling, and then at the Boltzmann equation", "program": "dft"}, "notes": ["The remaining notes are on the crystal's structure and ground state.", "A partly filled 5f shell has several states in r²SCAN, and a calculation can end in one that is up to 0.1 eV per atom above the lowest, with another gap and another ranking of the magnetic orders. In our tests, r²SCAN's volumes for metals with moments on plutonium ran from 6% too small to 10% too large.", "The ground state's moments on plutonium are the spins alone, without the orbital moments that spin–orbit coupling brings. The real moments on plutonium, and their order, may be quite different, and in many such metals they vanish.", "DFT can miss strong correlation in the 5f bands of plutonium, so the real states at the Fermi level may be quite different.", "r²SCAN can give a metal moments that are too large, or that the real one lacks, and can choose the wrong order."], "caution": "The crystal's structure or ground state is in some doubt; see the notes after the results.", "structure": {"origin_choice": 2, "cell": {"a": 4.754, "c": 30.72}, "sites": [["Pu", "8e", 0, 0.25, 0.2987], ["Pb", "8e", 0, 0.25, 0.1235], ["Pb", "8e", 0, 0.25, 0.7879]], "relaxed_in": "r²SCAN", "starting_structure": "a calculated one from the Materials Project"}, "ground_state": {"method": "r²SCAN", "program": "dft", "energy_above_hull_meV_per_atom": 19, "magnetic_order": "antiferromagnetic"}, "notes_on_the_results": {"notes": ["It was stopped before it finished.", "The remaining notes are on the crystal's structure and ground state.", "In its magnetic order, a distortion strains the crystal by up to 0.8% and shifts atoms by up to 0.03 Å, which is averaged out in the structure that is given."]}, "run_times": {"this_calculation": ["PBEsol single point (24 atoms, 15 k-points, spin-polarised): 32 s on 4 vCPUs (AMD EPYC).", "PBEsol single point (24 atoms, 192 k-points, spin-polarised): 2.6 min on 16 vCPUs (Intel Xeon).", "PBEsol relaxation (24 atoms, 60 k-points, spin-polarised, 6 steps): 5.4 min on 16 vCPUs (Intel Xeon).", "PBEsol DFPT electron–phonon coupling with its ground state and Boltzmann resistivity, unfinished (24 atoms, 48 k-points, 6-point q-mesh, spin-polarised): 20 h on 60 vCPUs (Intel Xeon).", "Together these used 1202 vCPU-hours."]}}